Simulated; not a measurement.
{"formula": "GeP2Se6", "space_group": "R3", "property": "Seebeck coefficient against doping and temperature", "of": {"carriers": "holes"}, "method": {"name": "Boltzmann equation at a constant relaxation time, on r²SCAN's bands with spin–orbit coupling and without rVV10", "program": "The DFT code and BoltzTraP2 26.3.1", "known_error": "In our tests on 18 doped crystals with gaps under 1 eV in r²SCAN, it missed 76 measured coefficients by 24 μV/K in the median, and nine in ten by under 100."}, "notes": ["BoltzTraP2 interpolated the bands from 240 k-points that symmetry leaves distinct, and misses further points near the edges by about 2 meV.", "Each mass is that of one parabolic band with as many holes and the same conductivity or Seebeck coefficient. Those are of the holes alone, and count the undoped crystal's own among them.", "The values without an axis are for grains of all orientations side by side.", "While one sign of carrier conducts, the coefficient depends on how the relaxation time changes with energy, and not on its length. The second set of values has scattering in proportion to the density of states, which in doped crystals missed measurements by more, nearly always falling short, and sometimes had the wrong sign.", "Doping only moves the Fermi level in the static crystal's bands, which is crude at 10²¹ per cm³. Phonon drag and polarons are left out, and whether the crystal can be so doped or so heated isn't calculated."], "caution": "Some of these results are doubtful; see the notes after them.", "structure": {"cell": {"a": 6.245, "c": 19.825}, "sites": [["Ge", "3a", 0, 0, 0], ["P", "3a", 0, 0, 0.2759], ["P", "3a", 0, 0, 0.3878], ["Se", "9b", 0.0048, 0.3181, 0.084], ["Se", "9b", 0.005, 0.6907, 0.9147]], "relaxed_in": "r²SCAN+rVV10", "starting_structure": "a calculated one from the Alexandria database"}, "values": {"net_doping_per_cm3": [1e+18, 1e+19, 1e+20, 1e+21], "seebeck_coefficient_microvolt_per_K": {"300 K": [659, 462, 274, 129], "600 K": [257, 564, 377, 191], "900 K": [-195, 73, 404, 225]}, "seebeck_coefficient_with_scattering_by_density_of_states_microvolt_per_K": {"300 K": [572, 374, 182, 47], "600 K": [-513, 92, 288, 124], "900 K": [-289, -336, -64, 178]}, "seebeck_coefficient_by_axis_microvolt_per_K": {"a": {"300 K": [657, 460, 271, 126], "600 K": [322, 564, 376, 190], "900 K": [-159, 127, 406, 225]}, "c": {"300 K": [708, 511, 324, 162], "600 K": [-194, 561, 401, 204], "900 K": [-338, -229, 369, 225]}}, "conductivity_over_relaxation_time_1e18_per_ohm_m_s": {"300 K": [0.018, 0.18, 1.8, 15], "600 K": [0.023, 0.13, 1.3, 12], "900 K": [0.31, 0.26, 1.1, 9.6]}, "conductivity_over_relaxation_time_by_axis_1e18_per_ohm_m_s": {"a": {"300 K": [0.026, 0.26, 2.5, 21], "600 K": [0.03, 0.19, 1.8, 17], "900 K": [0.38, 0.33, 1.5, 13]}, "c": {"300 K": [0.0024, 0.024, 0.25, 2.9], "600 K": [0.0088, 0.025, 0.24, 2.4], "900 K": [0.19, 0.12, 0.22, 2.0]}}, "undoped_seebeck_coefficient_microvolt_per_K": {"600 K": -334, "900 K": -217}, "undoped_seebeck_coefficient_with_scattering_by_density_of_states_microvolt_per_K": {"600 K": -436, "900 K": -282}, "undoped_seebeck_coefficient_by_axis_microvolt_per_K": {"a": {"600 K": -296, "900 K": -185}, "c": {"600 K": -469, "900 K": -342}}, "undoped_conductivity_over_relaxation_time_1e18_per_ohm_m_s": {"600 K": 0.032, "900 K": 0.33}, "undoped_conductivity_over_relaxation_time_by_axis_1e18_per_ohm_m_s": {"a": {"600 K": 0.038, "900 K": 0.39}, "c": {"600 K": 0.021, "900 K": 0.21}}, "undoped_carriers_of_each_sign_per_cm3": {"600 K": 3.2e+17, "900 K": 5.6e+18}, "fermi_level_below_the_valence_band_top_eV": {"300 K": [-0.13, -0.07, -0.01, 0.08], "600 K": [-0.33, -0.22, -0.1, 0.04], "900 K": [-0.43, -0.37, -0.21, -0.02]}, "conductivity_mass_in_electron_masses": {"300 K": [1.5, 1.5, 1.6, 1.9], "600 K": [2.1, 2.1, 2.1, 2.4], "900 K": [2.7, 2.7, 2.7, 2.9]}, "seebeck_mass_in_electron_masses": {"300 K": [3.6, 3.6, 3.8, 4.9], "600 K": [4.3, 4.3, 4.4, 4.4], "900 K": [4.1, 4.1, 4.1, 4.0]}, "highest_power_factor_over_relaxation_time_1e10_W_per_m_K2_s": {"300 K": 25, "600 K": 43, "900 K": 49}, "doping_at_that_power_factor_per_cm3": {"300 K": 1e+21, "600 K": 1e+21, "900 K": 1e+21}, "seebeck_coefficient_at_that_power_factor_microvolt_per_K": {"300 K": 129, "600 K": 191, "900 K": 225}, "gap_of_these_bands_eV": 0.57}, "ground_state": {"method": "r²SCAN+rVV10", "program": "dft", "energy_above_hull_meV_per_atom": 5, "magnetic_order": "none"}, "notes_on_the_results": {"notes": ["The undoped crystal's own electrons and holes change the coefficient by 10 μV/K or more up to 10¹⁸ per cm³ at 600 K and up to 10²⁰ at 900 K, and the second set's often at heavier doping and lower temperature too. Those values, of which some even have their sign reversed, hang on the gap, and on giving electrons and holes the same relaxation time. r²SCAN usually makes a gap too narrow. HSE06 gives these bands a gap of 1.01 eV.", "The bands have a gap of 0.57 eV, against a gap of 0.61 eV without spin–orbit coupling.", "Within 0.3 eV of their top, the valence bands have maxima at a point near k = (0.31, 0.32, 0.32) (2 valleys, in one spin–orbit branch), at a point near k = (0.65, −0.36, 0.22) (2 valleys, in one spin–orbit branch, 0.05 eV lower), at Γ (one valley, 0.07 eV lower), at a point near k = (0.68, −0.35, 0.36) (2 valleys, in one spin–orbit branch, 0.10 eV lower) and further off at other points. Here k is in the reciprocal axes of the conventional cell. Valleys with a barrier of under 15 meV between them count as one. Where the coupling parts the spins, a valley that is named for a point may lie beside it.", "The undoped values hang on the gap, and the coefficient above all on the assumption that electrons and holes have the same relaxation time. At 300 K the gap is too wide for the sums to give them.", "The highest power factor is sought among the dopings of 10¹⁷ to 10²¹ per cm³ that give the coefficient the carriers' own sign, and leave the Fermi level within 0.5 eV of the gap. At 300, 600 and 900 K it is still rising at one of those limits.", "The remaining notes are on the crystal's structure and ground state.", "At its size, the gap in r²SCAN+rVV10 is typically 20 to 40% too narrow, by our tests, and can be under half the real one."]}, "run_times": {"this_property": ["r²SCAN single point, 2 runs (9 atoms): 10 s (50 k-points) and 25 s (196 k-points) on 4 vCPUs (AMD EPYC).", "r²SCAN single point with band energies (9 atoms, 100 k-points, bands at 113 k-points): 13 s on 16 vCPUs (AMD EPYC).", "r²SCAN single point with band energies (9 atoms, 100 k-points, bands at 18 k-points): 18 s on 4 vCPUs (AMD EPYC).", "r²SCAN+SOC single point with band energies, 3 runs (9 atoms, 98 k-points): from 28 s (bands at 35 k-points) to 97 s (bands at 180 k-points) on 16 vCPUs (Intel Xeon), summing to 2.8 min.", "BoltzTraP2, band interpolation and Boltzmann transport (9 atoms, 14 bands, 240 irreducible k-points): 5 s on 4 vCPUs (AMD EPYC).", "BoltzTraP2, band interpolation and search for valleys (9 atoms, 14 bands, 240 irreducible k-points): 3 s on 4 vCPUs (AMD EPYC).", "Together these used 52 vCPU-minutes."]}}